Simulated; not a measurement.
{"formula": "BiZnCl5", "space_group": "C2/c", "property": "orbital make-up of the electronic states", "method": {"name": "r²SCAN+rVV10, with Löwdin's projections of the states", "program": "our DFT code", "known_error": "In our tests on 61 crystals, our DFT code and VASP agreed within 0.05 eV on a centre and 1 point on a share nine times in ten, but another choice of orbitals often changes a share by 10 to 60% of itself, and typically moves a centre by 0.1 eV, or by 0.3 for an early metal's d and 0.7 for a metal's p."}, "notes": ["Our DFT code projects the states on free atoms' orbitals, made orthogonal by Löwdin's method, and our own script averages over energy, so counts and shares are approximate.", "A shell's centre is the mean energy of the middle 80% of its filled states, over all its element's atoms, and its marks are the means around their 10% and 90% points. Its count includes its share of the bonds, so a formally empty shell has one too.", "In our tests against measurement (in arXiv:1505.05245 and arXiv:2007.11150), r²SCAN put the d states of Zn and Cd 1.6 to 3.2 eV too high.", "Energies are from the valence-band top, and states are counted down to −17 eV. A shell may have gaps between its marks, so its centre is a mean and needn't be a level. Weight in a distant band can pull a mark far out, and the centre too.", "The shares of the highest filled and the lowest empty state are means over any states that are degenerate with them. Those within 0.3 eV can differ, since a flatter band nearby can outweigh that state.", "The rest of the states lies in shells that aren't named, such as most elements' outer s, or in no orbital, as between the atoms. Most metals' empty p shells aren't projected on, so their neighbours' counts and shares take in part of that weight.", "These states are calculated without spin–orbit coupling, which would split Bi 6p.", "The remaining notes are on the crystal's structure and ground state.", "Without spin–orbit coupling, the gap in r²SCAN+rVV10 of a compound of Pb, Bi or Po can be far wider than the real one, as it is in PbTe and Bi₂Te₃.", "With spin–orbit coupling a gap in r²SCAN+rVV10 is usually too narrow, so it needn't be nearer the real one than the gap without."], "structure": {"cell": {"a": 10.134, "b": 9.127, "c": 10.129, "beta": 118.98}, "sites": [["Bi", "4c", 0.25, 0.25, 0], ["Zn", "4e", 0, 0.1538, 0.25], ["Cl", "4e", 0, 0.6605, 0.25], ["Cl", "8f", 0.1178, 0.3154, 0.1695], ["Cl", "8f", 0.1654, 0.0371, 0.4628]], "relaxed_in": "r²SCAN+rVV10", "starting_structure": "a calculated one from the Alexandria database"}, "values": {"filled_shells": {"Bi 6s": {"electrons_per_atom": 2.0, "centre_eV": -9.11, "lower_mark_eV": -13.2, "upper_mark_eV": -1.4}, "Bi 6p": {"electrons_per_atom": 1.8, "centre_eV": null, "lower_mark_eV": null, "upper_mark_eV": -2.2}, "Zn 3d": {"electrons_per_atom": 10.0, "centre_eV": -5.48, "lower_mark_eV": -5.7, "upper_mark_eV": -4.2}, "Cl 3p": {"electrons_per_atom": 5.5, "centre_eV": -1.86, "lower_mark_eV": -4.1, "upper_mark_eV": -0.8}}, "shares_within_0.3_eV_of_the_valence_band_top_percent": {"Cl 3p": 82, "Bi 6s": 15, "Bi 6p": 1, "Zn 3d": 1, "the rest": 1}, "shares_within_0.3_eV_of_the_conduction_band_bottom_percent": {"Bi 6p": 67, "Cl 3p": 12, "the rest": 21}, "shares_of_the_highest_filled_state_percent": {"Cl 3p": 83, "Bi 6s": 16, "the rest": 1}, "shares_of_the_lowest_empty_state_percent": {"Bi 6p": 69, "Cl 3p": 10, "the rest": 21}}, "ground_state": {"method": "r²SCAN+rVV10", "program": "our DFT code", "energy_above_hull_meV_per_atom": 59, "magnetic_order": "none"}, "notes_on_the_results": {"notes": ["Part of Bi 6p lies far down, among the s bands, which pull its lower mark down to −14.4 eV, and can pull its centre too, which comes out at −5.01 eV, so neither is given as a value."]}, "run_times": {"this_property": ["Our DFT code, r²SCAN+rVV10 single point with density of states (14 atoms, 4×4×4 k-mesh, 9×9×9 k-mesh for the density of states): 77 s on 16 vCPUs (Intel Xeon)."]}}